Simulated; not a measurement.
{"material": "amorphous SiO₂/largely crystalline HfO₂ with an oxide layer of 50% Nb and 50% Tm", "family": "dipole layers between amorphous silica and largely crystalline hafnia", "design": {"dopant": "Tm", "codopant": "Nb", "share": 50}, "added_cations_1e14_per_cm2": {"Nb": 3.63, "Tm": 3.63}, "method": "Learned potentials made this structure. NEP89 quenched the two films, and PET-MAD relaxed them, and then, with every mass set to 25 u, melted the middle of the stack at 5000 K, held it at 3200 K for 4.5 ps, cooled it to 1400 K in 9 ps and then to 100 K, and relaxed it. r²SCAN in our DFT code at 500 eV (PAW, Γ point, dipole correction) then relaxed it for up to 12 steps, towards 0.12 eV/Å. Atoms tagged 0 stayed where the potentials put them, and those tagged 2 moved as one body. The undoped stacks' and crystalline oxides' values were calculated beforehand in our DFT code, with the same PAW files. A threshold shift is the vacuum step of a blank, which is the same stack with a layer of HfO₂, less this stack's. The learned potential is poor for open 4f shells, so it melted Lu in place of Tm, and only the DFT relaxation tells the two apart. There Tm is trivalent, with its 4f electrons held in the core, so their levels are left out of the gap.", "check_against_measurements": "This method missed its check: for six elements, differences between mean shifts were 0.32 V off, where 0.25 was allowed and predicting no change gives 0.44. That supports a large change's direction, and not its size. The other quantities are unchecked. No measured shift was compared for Nb. No measured shift was compared for Tm.", "limits": "There is no silicon channel, gate metal or fixed charge, and the layer was put at the interface by hand. The potentials have no explicit long-range electrostatics. PET-MAD's energies favour large dipoles more than r²SCAN's do, so it probably exaggerates differences between layers. The slab's free faces can set its gap. The melt's height is fixed by an assumed volume for each oxide, which the added thickness mostly repeats.", "note": "This is one small glass. Its step scatters from glass to glass by 0.6 to 1.2 V, depending on the layer, so only the mean of many is a prediction. A state's shares are as our DFT code divides it among the atoms, and another division would give other shares.", "caution": "Some of these results are doubtful; see the notes after them.", "zero_of_the_shifts": "The blank only adds HfO₂ to HfO₂, which should shift nothing, yet its vacuum step lies 0.26 ± 0.05 V from that of the stack with no layer, for an unknown cause. So the zero of these shifts is unsure by about that much, and those from the blank were mostly more negative than the measured ones. This layer's mean shift is negative from the blank and positive from the stack with no layer, so the calculation doesn't show which way it moves a threshold.", "threshold_shift_of_all_cells_V": {"mean": -0.153, "standard_error": 0.073, "cells": 128, "mean_from_the_stack_with_no_layer": 0.112}, "r2SCAN": {"vacuum_step_hafnia_less_silica_eV": -0.976, "slab_gap_eV": 2.848, "highest_filled_state_shares": {"Si": 0.0, "O": 0.94, "Hf": 0.06, "Nb": 0.0, "Tm": 0.0}, "lowest_empty_state_shares": {"Si": 0.01, "O": 0.34, "Hf": 0.02, "Nb": 0.61, "Tm": 0.02}, "threshold_shift_V": -0.564, "largest_force_left_eV_per_angstrom": 0.085, "dopants": {"Nb": {"effective_coordination_number": 4.52, "oxygen_bond_angstrom": 1.905, "share_of_its_oxygens_on_Si": 0.21, "share_of_its_oxygens_on_Hf": 0.58}, "Tm": {"effective_coordination_number": 5.22, "oxygen_bond_angstrom": 2.216, "share_of_its_oxygens_on_Si": 0.45, "share_of_its_oxygens_on_Hf": 0.5}}, "Si_O_Si_bridges": 43, "oxygens_on_one_Si": 10, "O_O_bonds": 0}, "structure_from_the_learned_potentials": {"cell_angstrom": [10.5, 10.5, 30.0], "elements": "Si O Si O O O O Si Si Si O Si Si O O O O O Si O O O Si Si O O Si O O Si Si O Si O O O O O Si O O Si O O O O O Si Si O O O O Si Si O O O O O O Si Si O O O O Si O Si O O O Hf Hf O Hf Hf O Hf Hf O O O O O O O O O Hf Hf Hf O O O O O O O Hf Hf Hf Hf O O O O Hf O O O Hf O O Hf O O O O O Hf O O O O O Hf O O O O Hf O Hf Hf Hf Hf O O O O O Hf O O O O Nb O O O O Nb Tm Tm O O Nb O O O Tm Tm O O O Nb", "tags": "111110010000110110011101010101100001001110000101001011000001110010111011222111211211211111222111121211121212111112122212112122121112111112111221111111111111111111111111", "positions_angstrom": [[6.305, 7.034, 9.657], [4.697, 7.221, 12.957], [0.621, 4.018, 10.521], [3.17, 1.627, 12.339], [7.244, 0.445, 10.025], [4.228, 0.771, 6.167], [3.615, 0.023, 8.522], [10.461, 6.832, 10.292], [8.544, 1.323, 6.283], [1.654, 8.799, 6.788], [7.317, 7.693, 6.265], [6.32, 3.353, 6.32], [7.88, 6.17, 11.907], [7.124, 3.28, 10.201], [10.498, 6.438, 8.709], [6.532, 6.21, 11.041], [9.004, 6.96, 11.035], [3.289, 8.769, 6.618], [4.272, 9.977, 7.137], [6.622, 8.547, 10.04], [1.942, 7.762, 13.094], [6.041, 7.054, 18.545], [1.027, 1.058, 5.999], [5.778, 3.105, 9.358], [3.034, 5.487, 8.184], [4.794, 2.15, 10.235], [7.544, 6.204, 6.907], [0.692, 8.236, 10.579], [8.376, 9.32, 8.148], [4.619, 1.386, 11.651], [8.396, 3.378, 11.161], [3.107, 3.1, 7.294], [0.102, 6.146, 7.129], [7.594, 2.522, 5.735], [7.888, 10.376, 5.868], [4.869, 0.014, 14.628], [9.104, 5.886, 6.6], [1.35, 9.315, 8.329], [2.238, 2.889, 12.822], [9.704, 10.422, 10.107], [0.684, 5.574, 11.026], [2.081, 4.222, 7.829], [1.308, 1.248, 7.604], [0.946, 4.78, 6.821], [2.177, 1.953, 5.22], [1.081, 3.085, 11.73], [8.712, 1.345, 7.928], [6.465, 9.839, 10.959], [7.343, 9.203, 6.868], [6.665, 4.953, 6.327], [8.724, 2.126, 12.054], [1.139, 9.95, 5.74], [4.938, 10.312, 11.294], [3.952, 5.703, 9.484], [8.544, 0.18, 9.052], [5.803, 9.532, 7.259], [6.145, 2.661, 7.798], [0.892, 7.412, 6.479], [7.179, 6.339, 8.486], [8.286, 4.652, 12.191], [1.508, 3.677, 9.231], [0.502, 9.824, 10.856], [2.012, 0.276, 8.716], [4.918, 3.121, 5.483], [3.275, 5.854, 10.935], [10.025, 1.533, 5.639], [1.682, 0.324, 10.3], [5.712, 1.448, 14.412], [5.035, 4.519, 9.363], [3.613, 2.255, 5.993], [4.765, 7.073, 9.211], [7.13, 9.575, 12.435], [2.127, 9.668, 22.931], [9.133, 7.996, 24.061], [0.394, 5.56, 22.452], [0.29, 0.535, 17.477], [9.134, 2.669, 21.885], [8.338, 2.909, 18.065], [9.143, 4.57, 22.958], [0.494, 5.686, 18.487], [5.492, 8.027, 20.27], [7.384, 6.751, 24.189], [1.829, 4.434, 19.231], [0.603, 9.136, 20.314], [5.631, 1.604, 23.635], [4.031, 2.621, 18.536], [9.171, 2.002, 19.701], [5.586, 9.855, 19.228], [9.317, 4.589, 18.519], [5.837, 1.787, 20.076], [3.874, 0.269, 23.468], [7.375, 0.268, 23.479], [5.631, 8.005, 24.054], [7.526, 8.715, 15.554], [3.882, 3.696, 21.233], [7.258, 1.002, 14.777], [2.133, 7.202, 18.491], [3.886, 9.191, 24.771], [3.091, 5.897, 14.752], [9.134, 1.6, 23.651], [0.252, 0.549, 19.558], [0.898, 9.16, 14.259], [4.027, 0.88, 19.486], [3.894, 5.563, 22.451], [1.834, 2.766, 16.821], [2.133, 1.604, 23.633], [7.388, 3.626, 21.466], [2.122, 7.097, 22.254], [3.734, 4.443, 19.055], [3.896, 1.197, 21.667], [7.602, 6.127, 20.44], [7.344, 8.804, 20.723], [2.089, 2.595, 21.782], [5.644, 4.577, 22.948], [2.027, 1.469, 19.959], [0.373, 0.266, 23.478], [5.624, 7.096, 22.248], [3.883, 6.749, 24.192], [4.467, 8.174, 15.877], [0.379, 9.186, 24.779], [1.531, 2.728, 14.285], [7.25, 0.268, 19.782], [7.373, 9.189, 24.779], [3.724, 8.996, 20.556], [2.143, 4.574, 22.949], [0.384, 6.745, 24.198], [7.583, 1.042, 21.671], [7.399, 5.561, 22.451], [0.374, 3.644, 21.458], [7.352, 1.137, 17.874], [4.935, 2.573, 15.227], [5.632, 9.669, 22.919], [3.449, 9.91, 16.083], [0.363, 6.473, 20.513], [2.818, 6.805, 16.551], [9.236, 8.062, 20.324], [5.632, 2.666, 21.872], [2.13, 8.0, 24.06], [3.873, 5.158, 17.196], [9.189, 7.15, 18.537], [0.221, 1.109, 21.647], [9.136, 7.093, 22.253], [9.127, 9.664, 22.933], [2.176, 7.837, 20.356], [9.372, 2.351, 16.37], [6.784, 4.214, 18.315], [3.175, 4.191, 13.037], [1.932, 0.328, 15.046], [8.406, 7.142, 15.138], [9.602, 3.698, 10.119], [7.607, 6.827, 13.416], [1.105, 5.75, 16.627], [3.281, 10.425, 17.888], [0.724, 1.694, 15.969], [8.659, 0.452, 13.102], [5.733, 8.612, 14.134], [3.963, 6.25, 20.44], [5.729, 1.78, 12.79], [7.533, 5.927, 18.538], [1.925, 8.536, 15.892], [10.11, 7.658, 14.829], [9.89, 0.026, 14.838], [8.48, 0.116, 16.455], [3.272, 3.821, 15.485], [9.015, 9.867, 19.171], [0.209, 10.007, 12.439], [7.975, 5.953, 16.431], [3.13, 6.327, 12.846]]}, "structure_after_r2SCAN": {"cell_angstrom": [10.5, 10.5, 30.0], "elements": "Si O Si O O O O Si Si Si O Si Si O O O O O Si O O O Si Si O O Si O O Si Si O Si O O O O O Si O O Si O O O O O Si Si O O O O Si Si O O O O O O Si Si O O O O Si O Si O O O Hf Hf O Hf Hf O Hf Hf O O O O O O O O O Hf Hf Hf O O O O O O O Hf Hf Hf Hf O O O O Hf O O O Hf O O Hf O O O O O Hf O O O O O Hf O O O O Hf O Hf Hf Hf Hf O O O O O Hf O O O O Nb O O O O Nb Tm Tm O O Nb O O O Tm Tm O O O Nb", "tags": "111110010000110110011101010101100001001110000101001011000001110010111011222111211211211111222111121211121212111112122212112122121112111112111221111111111111111111111111", "positions_angstrom": [[6.327, 7.025, 9.67], [4.904, 7.412, 12.747], [0.69, 4.006, 10.532], [3.308, 1.625, 12.334], [7.244, 0.46, 9.992], [4.228, 0.771, 6.167], [3.615, 0.023, 8.522], [10.518, 6.812, 10.286], [8.544, 1.323, 6.283], [1.654, 8.799, 6.788], [7.317, 7.693, 6.265], [6.32, 3.353, 6.32], [7.945, 6.137, 11.874], [7.195, 3.297, 10.176], [10.498, 6.438, 8.709], [6.59, 6.161, 11.022], [9.06, 6.94, 11.013], [3.289, 8.769, 6.618], [4.272, 9.977, 7.137], [6.674, 8.528, 10.056], [2.142, 7.671, 13.016], [6.723, 6.98, 18.441], [1.027, 1.058, 5.999], [5.836, 3.106, 9.359], [3.034, 5.487, 8.184], [4.879, 2.146, 10.248], [7.544, 6.204, 6.907], [0.756, 8.212, 10.546], [8.376, 9.32, 8.148], [4.761, 1.381, 11.67], [8.456, 3.353, 11.156], [3.107, 3.1, 7.294], [0.102, 6.146, 7.129], [7.594, 2.522, 5.735], [7.888, 10.376, 5.868], [5.157, -0.037, 14.536], [9.104, 5.886, 6.6], [1.35, 9.315, 8.329], [2.386, 2.89, 12.798], [9.691, 10.374, 10.133], [0.753, 5.563, 11.008], [2.081, 4.222, 7.829], [1.308, 1.248, 7.604], [0.946, 4.78, 6.821], [2.177, 1.953, 5.22], [1.205, 3.088, 11.731], [8.712, 1.345, 7.928], [6.547, 9.835, 10.957], [7.343, 9.203, 6.868], [6.665, 4.953, 6.327], [8.792, 2.088, 12.023], [1.139, 9.95, 5.74], [5.035, 10.3, 11.327], [3.999, 5.683, 9.451], [8.544, 0.18, 9.052], [5.803, 9.532, 7.259], [6.145, 2.661, 7.798], [0.892, 7.412, 6.479], [7.179, 6.339, 8.486], [8.349, 4.623, 12.192], [1.546, 3.654, 9.226], [0.54, 9.79, 10.826], [2.012, 0.276, 8.716], [4.918, 3.121, 5.483], [3.371, 5.768, 10.924], [10.025, 1.533, 5.639], [1.678, 0.342, 10.288], [5.979, 1.411, 14.377], [5.088, 4.515, 9.305], [3.613, 2.255, 5.993], [4.79, 7.073, 9.216], [7.318, 9.595, 12.38], [2.814, 9.529, 22.807], [9.82, 7.858, 23.937], [1.081, 5.421, 22.329], [0.774, 0.365, 17.368], [9.824, 2.537, 21.773], [8.866, 2.791, 18.056], [9.83, 4.432, 22.834], [1.174, 5.501, 18.35], [6.117, 7.896, 20.179], [8.071, 6.613, 24.065], [2.57, 4.355, 19.121], [1.225, 9.008, 20.206], [6.318, 1.466, 23.511], [4.679, 2.495, 18.375], [9.825, 1.878, 19.609], [6.187, 9.733, 19.163], [9.95, 4.457, 18.338], [6.488, 1.682, 19.969], [4.561, 0.13, 23.344], [8.062, 0.13, 23.356], [6.318, 7.866, 23.93], [7.907, 8.602, 15.508], [4.573, 3.564, 21.112], [7.519, 0.939, 14.754], [2.668, 7.13, 18.348], [4.573, 9.052, 24.647], [3.727, 5.94, 14.652], [9.821, 1.462, 23.527], [0.883, 0.414, 19.426], [1.214, 9.084, 14.213], [4.654, 0.789, 19.354], [4.581, 5.424, 22.327], [2.258, 2.601, 16.775], [2.82, 1.466, 23.509], [8.076, 3.509, 21.332], [2.809, 6.959, 22.13], [4.485, 4.326, 18.92], [4.558, 1.062, 21.542], [8.323, 6.026, 20.326], [7.981, 8.668, 20.637], [2.775, 2.46, 21.66], [6.331, 4.438, 22.824], [2.662, 1.347, 19.838], [1.06, 0.128, 23.354], [6.311, 6.958, 22.125], [4.57, 6.611, 24.068], [4.923, 8.178, 15.849], [1.066, 9.048, 24.656], [1.682, 2.661, 14.249], [7.863, 0.118, 19.727], [8.06, 9.051, 24.656], [4.341, 8.829, 20.475], [2.83, 4.436, 22.826], [1.071, 6.607, 24.074], [8.238, 0.941, 21.569], [8.086, 5.422, 22.327], [1.061, 3.511, 21.332], [7.887, 1.032, 17.857], [5.172, 2.516, 15.188], [6.32, 9.531, 22.795], [3.793, 9.863, 15.992], [1.022, 6.314, 20.382], [3.462, 6.775, 16.483], [9.863, 7.911, 20.198], [6.322, 2.536, 21.764], [2.817, 7.861, 23.936], [4.517, 5.115, 17.09], [9.852, 7.018, 18.392], [0.887, 0.971, 21.53], [9.824, 6.955, 22.129], [9.814, 9.525, 22.81], [2.781, 7.711, 20.239], [9.775, 2.24, 16.319], [7.353, 4.134, 18.326], [3.306, 4.187, 13.064], [2.274, 0.239, 14.924], [8.74, 7.027, 15.03], [9.674, 3.673, 10.134], [7.737, 6.83, 13.371], [1.879, 5.448, 16.494], [3.803, 10.288, 17.827], [1.094, 1.612, 15.885], [8.896, 0.416, 13.092], [6.089, 8.574, 14.041], [4.667, 6.116, 20.304], [5.918, 1.778, 12.756], [8.19, 5.83, 18.423], [2.356, 8.408, 15.766], [10.439, 7.553, 14.754], [10.217, -0.06, 14.803], [8.91, -0.068, 16.459], [3.533, 3.854, 15.45], [9.613, 9.73, 19.063], [0.36, 9.933, 12.422], [8.462, 5.809, 16.327], [3.428, 6.355, 12.794]]}, "notes_on_the_results": {"known_limit": "Where our DFT code holds a lanthanide's 4f shell in the core, it uses pslibrary's PAW files with an added f projector. That projector was set by agreement with VASP, so a repeat in VASP isn't wholly independent. "}, "run_times": ["melt and quench of 2 cells with the learned potential PET-MAD, 64 runs (168 atoms): 2,195 to 6,364 s each on 4 vCPUs (AMD EPYC, Intel Xeon).", "r²SCAN relaxation in our DFT code, 128 runs (168 atoms): 156 to 834 s each on 16 vCPUs (AMD EPYC, Intel Xeon).", "HSE06 single point in our DFT code, 4 runs (168 atoms): 662 to 961 s each on 16 vCPUs (AMD EPYC)."]}